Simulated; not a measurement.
{"fragment": "Al(CH3CH(CH2)CH3)2(Me-amd)", "formula": "AlC12H27N2", "abbreviations": {"CH3CH(CH2)CH3": "isobutyl, C4H9", "Me-amd": "N,N'-dimethylacetamidinate, C4H9N2"}, "face": "NiAl(110)", "about": "Part of a network of reactions for the thermal atomic layer deposition of NiAl on itself. The slab was cut from the crystal at rev-vdW-DF2's lattice (a = 2.881 Å), and is 6.2 Å thick, with its lowest 50% of atoms held and Al and Ni outermost. In rev-vdW-DF2 it had the lowest surface energy of 8 endings of 5 low-index faces that aren't polar, each in its smallest cell, at chemical potentials midway between those of the film's equilibria with its two neighbouring solids. In rev-vdW-DF2's tests of this slab with Cl, CO and an adatom, a finer k-mesh than the energies' moved an energy of adsorption by up to 0.02 eV (1.2%), a wider cell (where the site was the same) by 0.01 eV (1.1%), and more held layers by 0.04 eV (2.9%), where the percentages are of those energies' mean size.", "method": "Plane-wave PAW DFT. rev-vdW-DF2 made the structures and vibrations, from starts that learned potentials proposed, and r²SCAN+rVV10, optB88-vdW and RPBE are single points on those structures. optB88-vdW is close kin to rev-vdW-DF2, so their agreement shows little, and RPBE has no dispersion, so it binds large fragments too weakly. A star marks what is adsorbed. Each fragment is alone in its cell on a clean face, where a film that grows is crowded and rough. Energies are electronic, with no zero-point energy unless they say so. The slab is Al56Ni56, with its lowest 56 atoms held, in a cell of 1.64 nm² by 25 Å, with a dipole correction. Its k-mesh is 2×2 shifted for structures and 3×3 for energies, which are extrapolated from a Gaussian smearing of 0.2 eV. Each energy had a search for lower electronic states. rev-vdW-DF2's also tested for a magnet, and the other methods have spin only where it found one. Free molecules and solids were relaxed in rev-vdW-DF2 too, in cells and meshes of their own, and each method has one cutoff for them and the slab. Atoms count as bonded within 1.22 times the sum of their covalent radii plus 0.1 Å, and hollows of different stacking aren't told apart. Wavenumbers are with the slab held still, so by the reduced mass the stretch of a bond to one of its atoms is too low, by up to about half where that atom is much the lighter.", "search": "The learned potential PET-MAD relaxed 112 starts, which were made by docking it at random sites. It then tried 96 changes to the lowest. Another learned potential relaxed 144 more starts. DFT relaxed 4 of the proposed structures.", "known_errors": ["Against 9 binding energies of H, O and small molecules on Ru, Rh and Ir, derived from measurements, the mean absolute error was 0.33 eV (29% of the mean size) in rev-vdW-DF2, 0.49 (43%) in r²SCAN+rVV10, 0.33 (29%) in optB88-vdW and 0.29 (25%) in RPBE. In rev-vdW-DF2, all of them were too strong. RPBE's error is mostly that of NH₃ and two alkanes, which it binds too weakly or not at all. In rev-vdW-DF2, 7 differences between them of over 0.2 eV (0.61 on average) were 25% off, and 100% had the right sign. So rev-vdW-DF2 missed our pass mark (0.2 eV and 25%, with differences under 50% off and 85% right in sign). Trends between faces are barely tested. No measured case had a halogen, a precursor or a large ligand, or was on Mo or a compound.", "In all 26 whole reactions that were checked against tabulated enthalpies (of metal halides, carbonyls and RuO₄), all four methods put the way from the gaseous precursor to the film too far uphill, by a mean 1.6 to 1.9 eV a molecule (47% to 57% of the mean size). Their spread doesn't show this error, and how it's shared among the steps is unknown.", "A random 75 early fragments were searched again, about three times as hard and from another seed. In rev-vdW-DF2 that found a state over 0.1 eV lower (3% of a mean formation energy) in 6 of them, by at most 0.8 eV. The larger ones among them had had about 50 to 65 starts on PET-MAD, where later ones have 112."], "first_starts_that_became_something_else_on_PET-MAD": {"Al(CH3CH(CH2)CH3)(Me-amd)* + CH3CH(CH2)CH3*": 4}, "adsorption_energy_eV": {"reaction": "Al(CH3CH(CH2)CH3)2(Me-amd)(g) → Al(CH3CH(CH2)CH3)2(Me-amd)*", "rev-vdW-DF2": -1.52, "r²SCAN+rVV10": -1.67, "optB88-vdW": -1.66, "RPBE": 0.66, "range": "2.33 eV, 169% of their mean size (0.15 eV without RPBE)", "signs": "differ, but only by RPBE's"}, "formation_energy_eV": {"reaction": "Al(solid) + 12 CH4(g) + 2 NH3(g) → Al(CH3CH(CH2)CH3)2(Me-amd)* + 13.5 H2(g)", "rev-vdW-DF2": 6.92, "r²SCAN+rVV10": 7.97, "optB88-vdW": 6.44, "RPBE": 11.49, "range": "5.05 eV, 62% of their mean size (1.53 eV without RPBE)", "signs": "agree"}, "desorption": {"about": "Whole, by detailed balance with an ideal gas, assuming that every collision sticks with no barrier, on 15 sites a nm². It may react sooner. The adsorbate's atoms vibrate harmonically on a rigid slab, with imaginary modes and those under 50 cm⁻¹ raised to that, which understates the entropy of what is loosely bound.", "°C": [200, 300, 400], "rev-vdW-DF2_zero_point_change_on_adsorbing_eV": 0.04, "free_energy_of_adsorption_at_10_Pa_eV": {"rev-vdW-DF2": [0.15, 0.49, 0.82], "r²SCAN+rVV10": [0.0, 0.34, 0.68], "optB88-vdW": [0.01, 0.35, 0.69]}, "log10_rate_constant_per_s": {"rev-vdW-DF2": [5.3, 8.0, 9.8], "r²SCAN+rVV10": [3.7, 6.7, 8.7], "optB88-vdW": [3.9, 6.8, 8.8], "range": [1.6, 1.3, 1.1]}, "unbound_at_this_structure_or_too_weakly_bound_for_a_rate_in": ["RPBE"]}, "in_rev-vdW-DF2": {"bonded": "Al to 2 Al and 2 Ni; N to 1 Al (×2)", "bonds_to_the_slab_Å": {"Al1–Ni(s)": [2.73, 2.74], "Al1–Al(s)": [2.91, 3.1], "N32–Al(s)": [2.01], "N38–Al(s)": [2.15]}, "own_bonds_Å": {"Al1–C2": 2.02, "C2–C5": 1.54, "C5–C7": 1.53, "C5–C11": 1.53, "Al1–C15": 2.03, "C15–C18": 1.53, "C18–C20": 1.53, "C18–C24": 1.53, "C28–N32": 1.47, "N32–C33": 1.32, "C33–C34": 1.5, "Al1–N38": 2.14, "C33–N38": 1.39, "N38–C39": 1.48}, "bader_charge_e": -0.47, "bader_charges_e": {"Al1": 1.97, "C2": -0.64, "C5": 0.09, "C7": 0.03, "C11": 0.02, "C15": -0.62, "C18": 0.08, "C20": 0.02, "C24": 0.02, "C28": 0.3, "N32": -1.33, "C33": 0.98, "C34": 0.01, "N38": -1.41, "C39": 0.29}, "work_function_eV": {"clean": 4.87, "with_it": 4.06}, "d_band_centre_of_the_bonded_atoms_when_clean_eV": -1.54, "largest_move_of_a_slab_atom_Å": 0.23, "wavenumbers_cm-1": "31 36 50 60 65 67 80 91 104 111 114 127 133 152 163 176 199 218 220 230 237 243 249 270 272 283 312 320 336 366 371 380 385 408 416 440 509 544 565 600 610 622 655 800 804 807 884 899 920 930 933 940 941 988 992 999 1013 1047 1052 1079 1083 1096 1104 1131 1137 1143 1149 1155 1185 1190 1244 1268 1287 1292 1313 1339 1343 1349 1358 1361 1372 1378 1382 1400 1405 1417 1424 1429 1431 1433 1437 1439 1444 1446 1448 1451 1453 1458 1527 2697 2862 2872 2914 2916 2918 2919 2921 2926 2927 2939 2939 2953 2971 2977 2980 2982 2988 2990 2991 2992 2995 2997 3010 3023 3026 3093", "poses_and_their_eV_above_it_on_the_structures_mesh": [["Al to 2 Al and 2 Ni; N to 1 Al (×2)", 0.0], ["Al to 2 Al and 1 Ni; N to 1 Al (×2)", 0.01], ["Al to 1 Al and 1 Ni; N to 1 Al; N to 1 Ni", 0.11], ["Al to 1 Al and 1 Ni; N to 1 Ni; N to 1 Al", 0.14]], "structure_Å": "Al1 0.00 0.00 2.20; C2 -0.80 -1.64 3.08; H3 -0.28 -2.50 2.60; H4 -1.86 -1.76 2.78; C5 -0.66 -1.80 4.60; H6 0.41 -1.74 4.86; C7 -1.39 -0.71 5.38; H8 -2.47 -0.72 5.16; H9 -1.27 -0.84 6.47; H10 -1.00 0.29 5.13; C11 -1.16 -3.19 5.04; H12 -2.23 -3.31 4.80; H13 -0.61 -3.99 4.52; H14 -1.04 -3.34 6.13; C15 1.57 0.72 3.27; H16 1.74 1.78 3.01; H17 1.21 0.72 4.33; C18 2.93 0.01 3.23; H19 3.26 0.00 2.17; C20 2.89 -1.45 3.69; H21 3.88 -1.92 3.55; H22 2.16 -2.04 3.11; H23 2.63 -1.52 4.75; C24 4.01 0.79 3.98; H25 3.76 0.87 5.06; H26 4.10 1.82 3.59; H27 4.99 0.30 3.89; C28 -4.53 -0.27 2.91; H29 -5.45 0.32 2.78; H30 -4.32 -0.40 3.98; H31 -4.71 -1.27 2.49; N32 -3.39 0.32 2.20; C33 -2.67 1.24 2.81; C34 -3.21 2.01 3.98; H35 -4.17 1.62 4.32; H36 -3.37 3.05 3.65; H37 -2.52 2.03 4.83; N38 -1.42 1.59 2.31; C39 -0.82 2.79 2.95; H40 -0.64 2.64 4.02; H41 -1.46 3.68 2.80; H42 0.14 3.01 2.47; Al(s) 1.26 -1.70 -0.06; Al(s) -1.18 1.72 0.17; Ni(s) -1.04 -0.80 -0.20; Ni(s) 1.13 0.78 -0.15; Al(s) -3.43 -0.01 0.22"}, "run_times": ["a search for a fragment's poses with the learned potential PET-MAD (154 atoms): 1,740 s on 16 vCPUs (AMD EPYC).", "relaxations with a learned potential, and not DFT (154 atoms): 53 s on one shared H100.", "rev-vdW-DF2 relaxation of a slab, 5 runs (112 to 154 atoms): 39 to 394 s each on 16 vCPUs (AMD EPYC, Intel Xeon).", "rev-vdW-DF2 single point on a slab, with a search for lower electronic states, 4 runs (112 to 154 atoms): 30 to 542 s each on 16 vCPUs (AMD EPYC, Intel Xeon).", "r²SCAN+rVV10 single point on a slab, with a search for lower electronic states, 2 runs (112 to 154 atoms): 181 to 537 s each on 16 vCPUs (AMD EPYC).", "optB88-vdW single point on a slab, with a search for lower electronic states, 2 runs (112 to 154 atoms): 49 to 113 s each on 16 vCPUs (AMD EPYC).", "RPBE single point on a slab, with a search for lower electronic states, 2 runs (112 to 154 atoms): 39 to 132 s each on 16 vCPUs (AMD EPYC, Intel Xeon).", "rev-vdW-DF2 force constants of an adsorbate by finite differences in the DFT code, 7 runs (154 atoms): 1,117 to 4,106 s each on 16 vCPUs (AMD EPYC, Intel Xeon)."]}